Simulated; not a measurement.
{"formula": "Mg2CoSn", "space_group": "P6_3/mmc", "property": "relaxed structure and formation energy", "method": {"name": "r²SCAN", "program": "dft", "known_error": "On magnetic metals in our tests, it missed measured formation enthalpies by 0.08 eV per atom and volumes by 2% on average. Its competing phases and elements may have used any of our builds. Put on one zero, their energies agreed within 0.13 meV per atom in nine of ten, but about one magnetic run in fifty ended in another state."}, "notes": ["A learned potential took the relaxation's first steps, and DFT finished it. No distortion of lower symmetry was looked for, except any that an order of spins or orbitals brings, so the crystal may be unstable against one.", "The values with spin–orbit coupling rest on a further run, with no atom moved and the spins started along c. All the others leave it out.", "The hull is built from a list of measured and predicted phases of these elements, in the same method. Most of those were relaxed by a learned potential and then loosely by DFT, which in a few left the potential's cell as it was.", "In our tests the cohesive energies of 22 transition metals missed by 0.4 eV per atom on average, and a compound carries its elements' errors in proportion.", "The states at the Fermi level are averaged over about 0.1 eV.", "The formation energy is relative to hcp Mg, ferromagnetic fcc Co (lower in r²SCAN than its usual form) and grey Sn.", "Our list of phases has no other structure of this formula, so none was compared.", "r²SCAN puts the magnetic metals Cr, Fe and Co too low in energy beside many of their compounds, so one that has been made can seem unstable, most of all where that element is among its competing phases. In our tests, the formation energies of CoSb, Co₂P, Zr₂Co, HfCo₂, FeGe, FeSi and Cr₃Si lay about 0.1 to 0.2 eV per atom above measured ones, but those of Pt's alloys with Cr or Fe (CrPt₃, FePt, FePt₃ and Fe₃Pt) lay about as far below. r²SCAN puts grey tin, the reference for Sn, about 0.1 eV per atom too far below white tin, the metal (against the real difference in Mehl et al., arXiv:2010.07168). So a metal's formation energy can be about 0.1 eV too high for each Sn atom, as our fit to measured intermetallics also finds, with a wide scatter. That changes its energy above the hull only where elemental Sn is a competing phase.", "r²SCAN can give a metal moments that are too large, or that the real one lacks, and can choose the wrong order."], "caution": "Some of these results are doubtful; see the notes after them.", "structure": {"cell": {"a": 4.412, "c": 8.635}, "sites": [["Mg", "4f", "1/3", "2/3", 0.5766], ["Co", "2c", "1/3", "2/3", 0.25], ["Sn", "2b", 0, 0, 0.25]], "relaxed_in": "r²SCAN", "before_relaxation": {"source": "a calculated one from the Alexandria database", "space_group": "P6_3/mmc", "cell": {"a": 4.434, "c": 8.671}, "sites": [["Mg", "4f", "1/3", "2/3", 0.5751], ["Co", "2c", "1/3", "2/3", 0.25], ["Sn", "2b", 0, 0, 0.25]]}}, "values": {"formation_energy_eV_per_atom": -0.032, "energy_above_hull_meV_per_atom": 164, "cohesive_energy_eV_per_atom": 2.88, "band_gap_eV": 0.0, "states_at_fermi_level_per_eV_per_atom": 0.46, "unenhanced_sommerfeld_coefficient_mJ_per_K2_per_mol_of_atoms": 1.09, "density_g_per_cm3": 5.16, "volume_Å3_per_atom": 18.19, "magnetic_order": "antiferromagnetic", "kind_of_order_is_decided_in_this_method": true, "net_moment_μB_per_formula_unit": 0.0, "formation_energy_with_spin_orbit_eV_per_atom": -0.032, "band_gap_with_spin_orbit_eV": 0.0, "states_at_fermi_level_with_spin_orbit_per_eV_per_atom": 0.46, "dimensions_of_bonding": 3, "is_polar": false, "nearest_neighbours_Å": {"Co–Sn": 2.55, "Mg–Co": 2.82}, "neighbours": {"Mg": "4 Co (1 at 2.82 and 3 at 2.95 Å), 4 Mg (3 at 2.87 and 1 at 3.00 Å) and 3 Sn at 2.95 Å", "Co": "3 Sn at 2.55 Å and 8 Mg (2 at 2.82 and 6 at 2.95 Å)", "Sn": "3 Co at 2.55 Å and 6 Mg at 2.95 Å"}, "lowest_mixture_of_other_formulas": [{"formula": "Mg2Sn", "space_group": "Fm-3m", "share_of_atoms": 0.75, "formation_energy_eV_per_atom": -0.26, "structure_is_from": "the Materials Project"}, {"formula": "Co", "share_of_atoms": 0.25}], "energy_above_that_mixture_meV_per_atom": 164}, "notes_on_the_results": {"notes": ["The relaxed crystal is itself among the listed phases, one from Alexandria.", "In its magnetic order, a distortion strains the crystal by up to 0.3% and shifts atoms by up to 0.01 Å, which is averaged out in the structure that is given."]}, "run_times": {"relaxation_and_ground_state": ["The learned potential PET-OMat, first guess at the structure, which DFT may not use (8 atoms): 10 s on 4 vCPUs (AMD EPYC).", "r²SCAN single point, 13 runs: from 3 s (8 atoms, 256 k-points, light settings) to 50 s (8 atoms, 864 k-points, spin-polarised) on 4 vCPUs, summing to 3.8 min.", "r²SCAN single point, 8 runs (spin-polarised): from 7 s (16 atoms, 128 k-points, light settings) to 30 s (16 atoms, 432 k-points) on 16 vCPUs, summing to 2.2 min.", "r²SCAN relaxation, 7 runs: from 7 s (8 atoms, 405 k-points, spin-polarised, 5 steps) to 35 s (16 atoms, 144 k-points, spin-polarised, 5 steps) on 16 vCPUs, summing to 98 s.", "r²SCAN single point with band energies (16 atoms, 432 k-points, bands at 158 k-points, spin-polarised): 27 s on 16 vCPUs (AMD EPYC).", "r²SCAN single point with density of states (16 atoms, 72 k-points, 576-point k-mesh for the density of states, spin-polarised): 31 s on 16 vCPUs (Intel Xeon).", "r²SCAN+SOC single point with density of states (16 atoms, 72 k-points, 576-point k-mesh for the density of states): 1.7 min on 16 vCPUs (Intel Xeon).", "Together these used 2.0 vCPU-hours."]}}